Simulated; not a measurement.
{"formula": "Tl2CeCl6", "space_group": "P2_1/c", "property": "orbital make-up of the electronic states", "method": {"name": "r²SCAN+rVV10, with Löwdin's projections of the states", "program": "our DFT code", "known_error": "In our tests on 61 crystals, our DFT code and VASP agreed within 0.05 eV on a centre and 1 point on a share nine times in ten, but another choice of orbitals often changes a share by 10 to 60% of itself, and typically moves a centre by 0.1 eV, or by 0.3 for an early metal's d and 0.7 for a metal's p."}, "notes": ["Our DFT code projects the states on free atoms' orbitals, made orthogonal by Löwdin's method, and our own script averages over energy, so counts and shares are approximate.", "A shell's centre is the mean energy of the middle 80% of its filled states, over all its element's atoms, and its marks are the means around their 10% and 90% points. Its count includes its share of the bonds, so a formally empty shell has one too.", "Energies are from the valence-band top, and states are counted down to −12 eV, or −17 for Tl 6s, Tl 6p, Ce 5d and Cl 3p. A shell may have gaps between its marks, so its centre is a mean and needn't be a level. Weight in a distant band can pull a mark far out, and the centre too.", "The shares of the highest filled and the lowest empty state are means over any states that are degenerate with them. Those within 0.3 eV can differ, since a flatter band nearby can outweigh that state.", "The rest of the states lies in shells that aren't named, such as most elements' outer s, or in no orbital, as between the atoms. Most metals' empty p shells aren't projected on, so their neighbours' counts and shares take in part of that weight.", "The d shell of Ce is wide enough to take in part of the neighbours' states, so its weight in the filled states can be too high.", "These states are calculated without spin–orbit coupling, which would split Ce 4f and Tl 6p.", "The remaining notes are on the crystal's structure and ground state.", "Without spin–orbit coupling, the gap in r²SCAN+rVV10 of a halide of Tl or Pb is typically about 10% too narrow."], "caution": "The crystal's structure or ground state is in some doubt; see the notes after the results.", "values": {"filled_shells": {"Tl 6s": {"electrons_per_atom": 2.0, "centre_eV": -2.65, "lower_mark_eV": -4.0, "upper_mark_eV": -0.3}, "Tl 6p": {"electrons_per_atom": 0.7, "centre_eV": null, "lower_mark_eV": null, "upper_mark_eV": -1.3}, "Ce 5d": {"electrons_per_atom": 2.0, "centre_eV": null, "lower_mark_eV": null, "upper_mark_eV": -1.4}, "Ce 4f": {"electrons_per_atom": 1.0, "centre_eV": -1.1, "lower_mark_eV": -1.7, "upper_mark_eV": -0.6}, "Cl 3p": {"electrons_per_atom": 5.3, "centre_eV": -1.54, "lower_mark_eV": -2.8, "upper_mark_eV": -0.7}}, "shares_within_0.3_eV_of_the_valence_band_top_percent": {"Cl 3p": 65, "Tl 6s": 30, "Ce 4f": 3, "Ce 5d": 1, "the rest": 1}, "shares_within_0.3_eV_of_the_conduction_band_bottom_percent": {"Ce 4f": 97, "Cl 3p": 3}, "shares_of_the_highest_filled_state_percent": {"Cl 3p": 67, "Tl 6s": 29, "Ce 4f": 3, "the rest": 1}, "shares_of_the_lowest_empty_state_percent": {"Ce 4f": 100}}, "structure": {"cell": {"a": 7.168, "b": 7.334, "c": 12.356, "beta": 124.5}, "sites": [["Tl", "4e", 0.2687, 0.0579, 0.7538], ["Ce", "2a", 0, 0, 0], ["Cl", "4e", 0.1806, 0.0069, 0.2527], ["Cl", "4e", 0.2365, 0.7071, 0.0338], ["Cl", "4e", 0.3316, 0.2041, 0.0359]], "relaxed_in": "r²SCAN+rVV10", "starting_structure": "a calculated one from the Alexandria database"}, "ground_state": {"method": "r²SCAN+rVV10", "program": "our DFT code", "energy_above_hull_meV_per_atom": 18, "magnetic_order": "none"}, "notes_on_the_results": {"notes": ["Part of Tl 6p lies far down, among the s bands, which pull its lower mark down to −13.6 eV, and can pull its centre too, which comes out at −3.93 eV, so neither is given as a value.", "Part of Ce 5d lies far down, among the s bands, which pull its lower mark down to −13.9 eV, and can pull its centre too, which comes out at −4.07 eV, so neither is given as a value.", "The remaining notes are on the crystal's structure and ground state.", "The crystal's relaxation moved far from the starting structure."]}, "run_times": {"this_property": ["Our DFT code, r²SCAN+rVV10 single point with density of states (18 atoms, 48 k-points, 384-point k-mesh for the density of states): 2.5 min on 16 vCPUs (Intel Xeon)."]}}